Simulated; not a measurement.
{"formula": "Y2NiGa3", "space_group": "P3m1", "property": "orbital make-up of the electronic states", "method": {"name": "r²SCAN, with Löwdin's projections of the states", "program": "our DFT code", "known_error": "In our tests on 61 crystals, our DFT code and VASP agreed within 0.05 eV on a centre and 1 point on a share nine times in ten, but another choice of orbitals often changes a share by 10 to 60% of itself, and typically moves a centre by 0.1 eV, or by 0.3 for an early metal's d and 0.7 for a metal's p."}, "notes": ["Our DFT code projects the states on free atoms' orbitals, made orthogonal by Löwdin's method, and our own script averages over energy, so counts and shares are approximate.", "A shell's centre is the mean energy of the middle 80% of its filled states, over all its element's atoms, and its marks are the means around their 10% and 90% points. Its count includes its share of the bonds, so a formally empty shell has one too.", "Energies are from the Fermi level, and states are counted down to −12 eV, or −17 for Y 4d, Ga 4s and Ga 4p. A shell may have gaps between its marks, so its centre is a mean and needn't be a level. Weight in a distant band can pull a mark far out, and the centre too.", "Densities of states are of both spins, and are converged to about 5%, except beside narrow peaks and in dips. Those at the Fermi level are averaged over about 0.1 eV, so beside a steep edge they take in its tail.", "The rest of the states lies in shells that aren't named, such as most elements' outer s, or in no orbital, as between the atoms. Most metals' empty p shells aren't projected on, so their neighbours' counts and shares take in part of that weight.", "The d shell of Y is wide enough to take in part of the neighbours' states, so its weight in the filled states and at the Fermi level can be too high."], "caution": "The crystal's structure or ground state is in some doubt; see the notes after the results.", "values": {"filled_shells": {"Y 4d": {"electrons_per_atom": 2.1, "centre_eV": -2.26, "lower_mark_eV": -6.5, "upper_mark_eV": -0.4}, "Ni 3d": {"electrons_per_atom": 8.8, "centre_eV": -1.63, "lower_mark_eV": -2.5, "upper_mark_eV": -0.8}, "Ga 4s": {"electrons_per_atom": 1.1, "centre_eV": -6.75, "lower_mark_eV": -9.0, "upper_mark_eV": -3.1}, "Ga 4p": {"electrons_per_atom": 2.3, "centre_eV": -2.53, "lower_mark_eV": -6.5, "upper_mark_eV": -0.5}}, "states_at_the_fermi_level_per_eV_per_atom": 0.37, "mean_states_per_eV_per_atom_in_ranges_from_the_fermi_level": {"−1.5 to 0 eV": 0.82, "−0.3 to 0 eV": 0.54, "0 to 0.3 eV": 0.3, "0 to 1.5 eV": 0.49}, "shares_at_the_fermi_level_percent": {"Y 4d": 39, "Ga 4p": 32, "Ni 3d": 21, "Ga 4s": 2, "the rest": 5}, "states_at_the_fermi_level_per_eV_per_atom_of_its_element": {"Y 4d": 0.43, "Ni 3d": 0.47, "Ga 4s": 0.014, "Ga 4p": 0.24}}, "structure": {"cell": {"a": 4.231, "c": 7.605}, "sites": [["Y", "1a", 0, 0, 0], ["Y", "1a", 0, 0, 0.4631], ["Ni", "1b", "1/3", "2/3", 0.2023], ["Ga", "1b", "1/3", "2/3", 0.7712], ["Ga", "1c", "2/3", "1/3", 0.2392], ["Ga", "1c", "2/3", "1/3", 0.6928]], "relaxed_in": "r²SCAN", "starting_structure": "a calculated one from the Materials Project"}, "ground_state": {"method": "r²SCAN", "program": "our DFT code", "energy_above_hull_meV_per_atom": 44, "magnetic_order": "none"}, "notes_on_the_results": {"notes": ["Within 1.5 eV of the Fermi level the density of states, per eV and atom and averaged over about 0.1 eV, is highest (1.97) at the lower end of that range. Within 1.5 eV of the Fermi level it is lowest (0.29) at +0.20 eV.", "The remaining notes are on the crystal's structure and ground state.", "The crystal lies 44 meV per atom above another structure of this formula, one built by analogy with a form of Lu₂CoGa₃, in space group P6_3/mmc."]}, "run_times": {"this_property": ["Our DFT code, r²SCAN single point with density of states (6 atoms, 500 k-points, 2,916-point k-mesh for the density of states): 25 s on 16 vCPUs (Intel Xeon)."]}}